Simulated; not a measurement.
{"formula": "Ce3W2N6", "space_group": "I4/mmm", "property": "band gap", "method": {"name": "HSE06, without phonons or spin–orbit coupling", "program": "dft", "known_error": "In our tests HSE06 left no gap in two magnets that are measured to have one of about 1 eV or more."}, "notes": ["The calculation keeps the crystal's symmetry, so it could miss a gap that needs orbitals or charges to order, or atoms to pair.", "The remaining notes are on the crystal's structure and ground state.", "r²SCAN leaves the 4f electron of trivalent Ce at the Fermi level, which can make an insulator a metal. A partly filled 4f shell has several states in r²SCAN, and a calculation can end in one that is up to 0.1 eV per atom above the lowest.", "r²SCAN can give a metal moments that are too large, or that the real one lacks, and can choose the wrong order."], "caution": "The crystal's structure or ground state is in some doubt; see the notes after the results.", "values": {"band_gap_eV": 0.0, "sizes_of_the_largest_moments_within_atomic_spheres_μB": {"Ce": 0.92}}, "structure": {"cell": {"a": 3.971, "c": 19.449}, "sites": [["Ce", "2a", 0, 0, 0], ["Ce", "4e", 0, 0, 0.1818], ["W", "4e", 0, 0, 0.4025], ["N", "4e", 0, 0, 0.3012], ["N", "8g", 0, 0.5, 0.0873]], "relaxed_in": "r²SCAN", "starting_structure": "a calculated one, made by putting other elements into a structure from the Materials Project or the Crystallography Open Database and relaxing it with the learned potential PET-OMat"}, "ground_state": {"method": "r²SCAN", "program": "dft", "energy_above_hull_meV_per_atom": 0, "band_gap_eV": 0.0, "band_gap_with_spin_orbit_eV": 0.0, "magnetic_order": "antiferromagnetic"}, "notes_on_the_results": {"notes": ["The remaining notes are on the crystal's structure and ground state.", "In its magnetic order, a distortion strains the crystal by up to 0.3% and shifts atoms by up to 0.04 Å, which is averaged out in the structure that is given.", "Spin–orbit coupling takes the ground state's density of states at the Fermi level from 0.45 to 0.54 per eV per atom."]}, "run_times": {"this_property": ["HSE06 single point with band energies, 2 runs (22 atoms, 80 k-points, bands at 12 k-points, spin-polarised): 26 to 80 min each on 32 vCPUs (Intel Xeon).", "PBEsol+U single point, 2 runs (22 atoms, 10 k-points, spin-polarised): 66 s to 5.9 min each on 4 vCPUs (Intel Xeon).", "PBEsol+U search for the lowest filling of the orbitals (22 atoms, 10 k-points, spin-polarised, light settings): 2.6 min on 4 vCPUs (Intel Xeon).", "Together these used 57 vCPU-hours."]}}